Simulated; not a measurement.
{"formula": "Ba2PbOsO6", "space_group": "P-1", "property": "Mössbauer parameters", "of": {"nucleus": "189Os"}, "method": {"name": "r²SCAN", "program": "dft", "known_error": "These runs use the DFT code's usual PAW data, as the ground state did."}, "notes": ["The parameters are for atoms at rest. Velocities are for the γ ray of 36.2 keV. The coupling is eQVzz, for the ground level's tabulated quadrupole moment Q of +860 mb (Stone, IAEA, INDC(NDS)-0833, 2021).", "The hyperfine field rests on the calculated magnetic order, leaves out its orbital and dipolar parts, which can be as large, and isn't given as a value. It has hardly been tested at this nucleus, and may be several times off.", "The isomer shift is against a source of ¹⁸⁹Ir, from the density at the nucleus by a straight line that is fitted to the measured shifts of 5 sites. So few sites, none of them in an alloy, make the known error itself unsure, and three of them are complex ions, which we calculated in salts of our own choice. We haven't compared this nucleus's calculated couplings with measured ones.", "Spin–orbit coupling is left out, which can move the gradients at and beside Pb and Os. In our tests it moved some heavy elements' by next to nothing, and Bi's in Bi₂Se₃ by over half.", "The gradients are those of the magnetic state, whose order, uneven filling of the orbitals or slight distortion can give a site a gradient or an asymmetry that the structure's symmetry forbids.", "The gradient at Os depends on how its open d shell is filled, which spin–orbit coupling, left out here, can change. In our tests on four salts of Fe with nearly degenerate d orbitals, the splittings were mostly 1.6 to 3 times too large.", "The remaining notes are on the crystal's structure and ground state.", "The crystal's structure is within 0.1 Å of space group C2/m.", "Without a U, r²SCAN can turn an insulating oxide or halide with moments into a metal.", "The magnetic orders were compared without spin–orbit coupling, which is strong on Os, and can change which is lowest.", "r²SCAN can give a metal moments that are too large, or that the real one lacks, and can choose the wrong order."], "structure": {"cell": {"a": 6.006, "b": 6.012, "c": 6.119, "alpha": 118.57, "beta": 90.68, "gamma": 119.86}, "sites": [["Ba", "2i", 0.2468, 0.493, 0.7386], ["Pb", "1a", 0, 0, 0], ["Os", "1f", 0.5, 0, 0.5], ["O", "2i", 0.2262, 0.9895, 0.6676], ["O", "2i", 0.2888, 0.924, 0.2053], ["O", "2i", 0.319, 0.5573, 0.3279]], "relaxed_in": "r²SCAN", "starting_structure": "a calculated one, made by putting other elements into a structure from the Materials Project or the Crystallography Open Database and relaxing it with the learned potential PET-OMat"}, "values": {"sites": {"Os": {"isomer_shift_mm_per_s": -0.87, "quadrupole_coupling_mm_per_s": -8.88, "Vzz_1e21_V_per_m2": -12.5, "asymmetry": 0.43, "Vzz_axis": "at 90° to its shortest bond (to O)", "contact_hyperfine_field_T": null}}}, "ground_state": {"method": "r²SCAN", "program": "dft", "energy_above_hull_meV_per_atom": 49, "magnetic_order": "ferromagnetic"}, "notes_on_the_results": {"notes": ["At Os the calculation gives a contact hyperfine field of −72.7 T, counted as positive along the crystal's net spin moment.", "By Löwdin's projections in the DFT code, Os's d orbitals hold 5.60 electrons, and dxy + dx²−y² − (dxz + dyz)/2 − dz² is −0.20, with z along the axis of Vzz. These counts move charge from anions to cations, so they compare only between sites with like neighbours, and to about 0.03 electron. A positive imbalance makes Vzz more positive, but uneven p orbitals, which aren't counted, often outweigh it.", "The remaining notes are on the crystal's structure and ground state.", "The crystal's relaxation began in space group R-3 with 10 atoms in the primitive cell, and didn't keep that symmetry.", "Spin–orbit coupling takes the ground state's density of states at the Fermi level from 0.37 to 0.29 per eV per atom."]}, "run_times": {"this_property": ["r²SCAN single point with electric field gradients (20 atoms, 648 k-points, spin-polarised): 3.4 min on 16 vCPUs (Intel Xeon).", "r²SCAN single point with electric field gradients on a coarser k-mesh as a check (20 atoms, 256 k-points, spin-polarised): 53 s on 16 vCPUs (Intel Xeon).", "r²SCAN single point (20 atoms, 256 k-points, spin-polarised): 2.1 min on 16 vCPUs (Intel Xeon).", "Together these used 1.7 vCPU-hours."]}}